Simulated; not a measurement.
{"formula": "Fr2CrI4", "space_group": "I4/mmm", "property": "Bader charges", "method": {"name": "r²SCAN+U+rVV10 (U = 1 eV on Cr), with Bader's analysis of the density", "program": "our DFT code", "known_error": "In our tests on over 100 crystals, our DFT code's and VASP's mean charges of an element differed by 0.01 e in the median, and by about 0.3 e at most, in perchlorates, where our DFT code's match a calculation with all the electrons."}, "notes": ["A Bader charge is not an oxidation state: in a salt it's usually smaller, and in an alloy it also counts how the atoms share the space.", "Our own script averages the atoms' charges, and gives any maximum of the density on a bond between two like atoms of a non-metal or metalloid to those atoms.", "Electrons between the atoms, as in an electride, count as an atom's unless the density has a maximum there.", "The values leave out spin–orbit coupling.", "The remaining notes are on the crystal's structure and ground state.", "Nearly all the compounds of Fr from which the hull is built are copies of like elements' compounds, so a missing competing phase is likelier than usual.", "r²SCAN+U+rVV10 can choose the wrong magnetic order, or give one to a crystal that really has none."], "caution": "The crystal's structure or ground state is in some doubt; see the notes after the results.", "structure": {"cell": {"a": 5.805, "c": 18.706}, "sites": [["Fr", "4e", 0, 0, 0.3588], ["Cr", "2a", 0, 0, 0], ["I", "4c", 0, 0.5, 0], ["I", "4e", 0, 0, 0.1512]], "relaxed_in": "r²SCAN+U+rVV10 (U = 1 eV on Cr)", "starting_structure": "a guess, made by putting other elements into another crystal's structure, with its cell estimated from like compounds, by learned potentials and a fit to DFT's volumes"}, "values": {"mean_charges_e": {"Fr": 0.83, "Cr": 1.1, "I": -0.69}, "mean_basin_volumes_Å3": {"Fr": 45.0, "Cr": 13.7, "I": 49.4}}, "ground_state": {"method": "r²SCAN+U+rVV10", "program": "our DFT code", "energy_above_hull_meV_per_atom": 21, "magnetic_order": "ferromagnetic", "kind_of_order_is_decided_in_this_method": false}, "notes_on_the_results": {"notes": ["The basins leave out 4% of the cell, where the density is under 0.001 electrons per bohr³.", "The remaining notes are on the crystal's structure and ground state.", "The magnetic order is undecided, since the lowest states are too close to rank with confidence.", "The Cr ions lie on a symmetry axis and, by a rough count from the net moment, may have their d level partly filled, and no run started from a Jahn–Teller distortion that alternates from ion to ion. So r²SCAN+U+rVV10 could have missed a gap that needs such a distortion, or an order of the orbitals or charges.", "The crystal comes out as a metal with its U, which suits insulators: a U favours moments, and an order of charges or orbitals that would open a gap can be missed."]}, "run_times": {"this_property": ["Our DFT code, r²SCAN+U+rVV10 single point with Bader charges (7 atoms, 288 k-points, spin-polarised): 42 s on 16 vCPUs (Intel Xeon)."]}}